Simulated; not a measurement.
{"formula": "Rb2GeB4O9", "space_group": "P2_1", "property": "effective masses", "method": {"name": "r²SCAN without spin–orbit coupling or phonons, as the bare bands' conductivity masses, averaged over each edge's carriers at 300 K", "program": "The DFT code and BoltzTraP2 26.3.1", "known_error": "We have no test on bands as narrow as its holes', whose masses depend strongly on the functional, and whose real carriers often hop as small polarons, while in our tests the electrons' masses of 12 semiconductors were 8% off HSE06's."}, "notes": ["A carrier's mass is the harmonic mean over directions.", "The distance to the next band is the least at one k-point, among the states within 0.1 eV of the edge.", "A density-of-states mass gives the effective density of states at 300 K, and can lie under the conductivity mass where a band isn't parabolic.", "Values are capped at 50 mₑ. A heavier mass is only rough, and the interpolation's noise can make it far too light.", "Coordinates of k are in the reciprocal axes of the conventional cell.", "The remaining notes are on the crystal's structure and ground state.", "The gap in r²SCAN is typically 20 to 30% too narrow, by our tests."], "caution": "Some of these results are doubtful; see the notes after them.", "values": {"electron_mass_mₑ": 0.6, "electron_masses_by_direction_mₑ": {"at 9° from a": 0.58, "at 9° from the normal to the ab plane": 0.61, "along b": 0.62}, "electron_density_of_states_mass_mₑ": 0.59, "effective_density_of_conduction_states_at_300_K_per_cm3": 1.1e+19, "conduction_bottom_at": "Γ", "distance_to_the_next_conduction_band_eV": 0.61, "hole_mass_mₑ": 40, "hole_masses_by_direction_mₑ": {"along a": 20, "along b": 43, "along c": "over 50"}, "hole_density_of_states_mass_mₑ": 21, "effective_density_of_valence_states_at_300_K_per_cm3": 2.4e+21, "valence_top_at": "zone-boundary point k = (0, 0, 0.5)", "distance_to_the_next_valence_band_eV": 0.0}, "structure": {"cell": {"a": 6.623, "b": 9.941, "c": 13.247, "beta": 90.39}, "sites": [["Rb", "2a", 0.2069, 0, 0.1266], ["Rb", "2a", 0.2456, 0.7248, 0.3843], ["Rb", "2a", 0.2719, 0.7218, 0.8643], ["Rb", "2a", 0.2787, 0.9426, 0.6182], ["Ge", "2a", 0.2424, 0.2161, 0.3699], ["Ge", "2a", 0.2553, 0.2257, 0.8837], ["B", "2a", 0.0062, 0.5281, 0.1754], ["B", "2a", 0.0985, 0.5527, 0.6613], ["B", "2a", 0.1578, 0.39, 0.0442], ["B", "2a", 0.1634, 0.4115, 0.5157], ["B", "2a", 0.3063, 0.3907, 0.2074], ["B", "2a", 0.3637, 0.4173, 0.7447], ["B", "2a", 0.4303, 0.5495, 0.5934], ["B", "2a", 0.4559, 0.5297, 0.0754], ["O", "2a", 0.0155, 0.9754, 0.9195], ["O", "2a", 0.0224, 0.4637, 0.5792], ["O", "2a", 0.0643, 0.1314, 0.2967], ["O", "2a", 0.0826, 0.3095, 0.9591], ["O", "2a", 0.0916, 0.3115, 0.4531], ["O", "2a", 0.1169, 0.1332, 0.7932], ["O", "2a", 0.1419, 0.4825, 0.2448], ["O", "2a", 0.1696, 0.4614, 0.7464], ["O", "2a", 0.2336, 0.3087, 0.1253], ["O", "2a", 0.2657, 0.6331, 0.6264], ["O", "2a", 0.3159, 0.4854, 0.0073], ["O", "2a", 0.3589, 0.4542, 0.5122], ["O", "2a", 0.3909, 0.3123, 0.2894], ["O", "2a", 0.4028, 0.1248, 0.4495], ["O", "2a", 0.4158, 0.1287, 0.9609], ["O", "2a", 0.4294, 0.3208, 0.8133], ["O", "2a", 0.4744, 0.4813, 0.1711], ["O", "2a", 0.494, 0.9637, 0.3203]], "relaxed_in": "r²SCAN", "starting_structure": "a measured one from the Crystallography Open Database"}, "ground_state": {"method": "r²SCAN", "program": "dft", "energy_above_hull_meV_per_atom": 0, "magnetic_order": "none"}, "notes_on_the_results": {"notes": ["The valence band comes within 0.02 eV of its top at Γ too.", "Holes, whose edge lies at the zone-boundary point k = (0, 0, 0.5): 19.6 mₑ along a, 42.6 along b and 650 along c, with a harmonic mean of 39.5. Their band comes within 0.02 eV of that edge at Γ, where the gap counts as direct. Their density-of-states mass, with all bands and valleys, is 20.8 mₑ. At the edge's own wavevector, the next band lies 0.03 eV lower. Among the states within 0.1 eV of the edge, that vertical distance falls to zero.", "A check of the slopes at some points suggests that the interpolation makes the holes about 9% too heavy."]}, "run_times": {"this_property": ["r²SCAN single point with band energies, 6 runs (64 atoms, 12 k-points): from 15 s (bands at 1 k-point) to 6.7 min (bands at 320 k-points) on 16 vCPUs (AMD EPYC), summing to 17 min.", "BoltzTraP2, band interpolation and Boltzmann transport (64 atoms, 6 bands, 274 irreducible k-points): 4 s on 4 vCPUs (AMD EPYC).", "Together these used 4.6 vCPU-hours."]}}